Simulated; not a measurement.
{"formula": "BiNi2Te3", "space_group": "C2/m", "property": "band gap", "method": {"name": "HSE06, without phonons or spin–orbit coupling, but for the values that name the coupling", "program": "dft", "known_error": "In our tests HSE06 closed several narrow gaps, of up to 0.3 eV, and an optical one of 0.75 eV. A zero can also be false where the real crystal has a lower symmetry."}, "notes": ["The calculation keeps the crystal's symmetry, so it could miss a gap that needs orbitals or charges to order, or atoms to pair."], "values": {"band_gap_eV": 0.0, "band_gap_with_spin_orbit_eV": 0.0}, "structure": {"cell": {"a": 12.873, "b": 3.85, "c": 12.732, "beta": 117.04}, "sites": [["Bi", "4i", 0.1072, 0, 0.2324], ["Ni", "4i", 0.1254, 0, 0.8841], ["Ni", "4i", 0.3701, 0, 0.6132], ["Te", "4i", 0.1509, 0, 0.5266], ["Te", "4i", 0.3525, 0, 0.9745], ["Te", "4i", 0.4101, 0, 0.2608]], "relaxed_in": "r²SCAN+rVV10", "starting_structure": "a guess, made by putting other elements into another crystal's structure, and relaxing or resizing it with learned potentials"}, "ground_state": {"method": "r²SCAN+rVV10", "program": "dft", "energy_above_hull_meV_per_atom": 0, "band_gap_eV": 0.0, "band_gap_with_spin_orbit_eV": 0.0, "magnetic_order": "none"}, "notes_on_the_results": {"notes": ["When HSE06 is made self-consistent with spin–orbit coupling, there is still no gap."]}, "run_times": {"this_property": ["HSE06 single point with band energies (12 atoms, 64 k-points, bands at 11 k-points): 77 s on 16 vCPUs (Intel Xeon).", "HSE06 single point (12 atoms, 64 k-points): 47 s on 16 vCPUs (Intel Xeon).", "r²SCAN+SOC single point with band energies (12 atoms, 120 k-points, with a search for the band edges over many further k-points): 30 s on 16 vCPUs (AMD EPYC).", "HSE06+SOC single point with band energies (12 atoms, 64 k-points, bands at 5 k-points): 7.4 min on 32 vCPUs (Intel Xeon).", "r²SCAN single point (12 atoms, 36 k-points): 7 s on 4 vCPUs (AMD EPYC).", "r²SCAN single point (12 atoms, 392 k-points): 11 s on 16 vCPUs (AMD EPYC).", "r²SCAN single point with band energies (12 atoms, 180 k-points, bands at 225 k-points): 26 s on 16 vCPUs (Intel Xeon).", "Together these used 4.8 vCPU-hours."]}}